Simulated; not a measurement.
{"formula": "C14H14Cl2N4O4", "space_group": "P2_1/c", "property": "orbital make-up of the electronic states", "method": {"name": "r²SCAN+rVV10, with Löwdin's projections of the states", "program": "our DFT code", "known_error": "In our tests on 61 crystals, our DFT code and VASP agreed within 0.05 eV on a centre and 1 point on a share nine times in ten, but another choice of orbitals often changes a share by 10 to 60% of itself, and typically moves a centre by 0.1 eV, or by 0.3 for an early metal's d and 0.7 for a metal's p."}, "notes": ["Our DFT code projects the states on free atoms' orbitals, made orthogonal by Löwdin's method, and our own script averages over energy, so counts and shares are approximate.", "A shell's centre is the mean energy of the middle 80% of its filled states, over all its element's atoms, and its marks are the means around their 10% and 90% points. Its count includes its share of the bonds, so a formally empty shell has one too.", "Energies are from the valence-band top, and states are counted down to −12 eV. A shell may have gaps between its marks, so its centre is a mean and needn't be a level. Weight in a distant band can pull a mark far out, and the centre too.", "The shares of the highest filled and the lowest empty state are means over any states that are degenerate with them. Those within 0.3 eV can differ, since a flatter band nearby can outweigh that state.", "The rest of the states lies in shells that aren't named, such as most elements' outer s, or in no orbital, as between the atoms.", "The remaining notes are on the crystal's structure and ground state.", "In a crystal of molecules, the gap in r²SCAN+rVV10 was typically 35 to 45% narrower than by G₀W₀ in our tests."], "caution": "Some of these results are doubtful; see the notes after them.", "values": {"filled_shells": {"C 2p": {"electrons_per_atom": 2.5, "centre_eV": -5.61, "lower_mark_eV": -9.9, "upper_mark_eV": -1.7}, "H 1s": {"electrons_per_atom": 0.6, "centre_eV": -6.87, "lower_mark_eV": -10.4, "upper_mark_eV": -4.1}, "O 2p": {"electrons_per_atom": 4.6, "centre_eV": -4.3, "lower_mark_eV": -8.5, "upper_mark_eV": -1.6}, "N 2p": {"electrons_per_atom": 3.9, "centre_eV": -5.07, "lower_mark_eV": -9.7, "upper_mark_eV": -0.8}, "Cl 3p": {"electrons_per_atom": 5.1, "centre_eV": -3.63, "lower_mark_eV": -7.0, "upper_mark_eV": -1.8}}, "shares_within_0.3_eV_of_the_valence_band_top_percent": {"C 2p": 45, "N 2p": 42, "Cl 3p": 10, "O 2p": 1, "the rest": 2}, "shares_within_0.3_eV_of_the_conduction_band_bottom_percent": {"C 2p": 69, "O 2p": 26, "N 2p": 1, "the rest": 3}, "shares_of_the_highest_filled_state_percent": {"C 2p": 43, "N 2p": 43, "Cl 3p": 11, "O 2p": 1, "the rest": 2}, "shares_of_the_lowest_empty_state_percent": {"C 2p": 71, "O 2p": 24, "N 2p": 1, "the rest": 4}}, "structure": {"cell": {"a": 13.562, "b": 5.033, "c": 11.47, "beta": 104.58}, "sites": [["C", "4e", 0.0357, 0.0754, 0.4857], ["C", "4e", 0.0807, 0.1957, 0.0613], ["C", "4e", 0.227, 0.5819, 0.2485], ["C", "4e", 0.281, 0.1425, 0.805], ["C", "4e", 0.32, 0.5794, 0.1032], ["C", "4e", 0.3547, 0.2532, 0.7576], ["C", "4e", 0.3742, 0.1408, 0.6542], ["H", "4e", 0.0627, 0.0346, 0.4062], ["H", "4e", 0.1096, 0.6607, 0.7403], ["H", "4e", 0.1254, 0.5983, 0.3517], ["H", "4e", 0.1909, 0.5775, 0.5841], ["H", "4e", 0.2628, 0.224, 0.8845], ["H", "4e", 0.3329, 0.6726, 0.0229], ["H", "4e", 0.3975, 0.0749, 0.2992], ["O", "4e", 0.0477, 0.1176, 0.1458], ["O", "4e", 0.1572, 0.0868, 0.0281], ["N", "4e", 0.1545, 0.6991, 0.292], ["N", "4e", 0.2478, 0.6883, 0.1492], ["Cl", "4e", 0.4645, 0.2166, 0.0901]], "relaxed_in": "r²SCAN+rVV10", "starting_structure": "a measured one from the Crystallography Open Database"}, "ground_state": {"method": "r²SCAN+rVV10", "program": "our DFT code", "energy_above_hull_meV_per_atom": 252, "magnetic_order": "none"}, "notes_on_the_results": {"notes": ["What a shell has below the lowest energy that is counted, as in the 2s bands of N, O and F, is left out, so its count can be short. That limit may run through a band here, so the marks and centres of H 1s may depend on it."]}, "run_times": {"this_property": ["Our DFT code, r²SCAN+rVV10 single point with density of states (76 atoms, 45 k-points, 275-point k-mesh for the density of states): 2.7 min on 16 vCPUs (Intel Xeon)."]}}